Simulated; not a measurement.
{"formula": "RbNaS", "space_group": "P4/nmm", "property": "point defect", "of": {"defect": "V on Na's site"}, "method": {"name": "HSE06 supercell at one k-point, with the atoms held where r²SCAN+rVV10 left them after a search in PBEsol, and corrected for its size", "program": "VASP 6.6.1, with our DFT code for the band gap and the permittivities, and pydefect 0.10.1 for the correction", "known_error": "Twelve levels of V to Ni in five semiconductors, none an oxide or halide, lay 0.2 eV too near the valence band on average and up to 0.75."}, "notes": ["Charges from +4 to 0 were calculated, in a supercell of 48 atoms whose images lie 12.0 Å apart. There, at one mean-value k-point, away from Γ, VASP relaxed 27 defect structures with PBEsol, and then, with r²SCAN+rVV10, the best at each charge that the defect held. A relaxation stops, often at its first step in the second functional, once it is predicted to gain under 4 meV more in the first or 8 meV in the second, and that gain is counted. One that runs out of steps may have up to 50 meV left. The size correction (after Kumagai and Oba) uses a static permittivity of 6.9 to 7.6 by axis.", "VASP then ran HSE06 on four of the defect's structures and on the perfect cell, with the atoms held. Those are the states that were stable in r²SCAN or might become so, with any other spin that lay lowest in PBEsol but that neither of the two could hold, and the hybrid hasn't tested any other charge. The valence-band top is the perfect cell's highest level, moved by r²SCAN's step from its k-point to the true top, and the gap of 3.5 eV is HSE06's by our DFT code.", "Only the nearest neighbours are listed, so longer bonds may be left out.", "The remaining notes are on the crystal's structure and ground state.", "The gap in r²SCAN+rVV10 is typically 20 to 30% too narrow, by our tests."], "caution": "Some of these results are doubtful; see the notes after them.", "values": {"host_band_gap_eV": 3.46, "stable_charges": [2, 1, 0], "further_charges_may_be_stable": true, "transition_levels": [{"charges": "+2/+1", "above_valence_band_eV": 1.59, "below_conduction_band_eV": 1.88}, {"charges": "+1/0", "above_valence_band_eV": 3.23, "below_conduction_band_eV": 0.24}]}, "structure": {"origin_choice": 2, "cell": {"a": 4.664, "c": 7.508}, "sites": [["Rb", "2c", 0.25, 0.25, 0.3509], ["Na", "2a", 0.75, 0.25, 0], ["S", "2c", 0.25, 0.25, 0.7943]], "relaxed_in": "r²SCAN+rVV10", "starting_structure": "a measured one from the Crystallography Open Database"}, "ground_state": {"method": "r²SCAN+rVV10", "program": "our DFT code", "energy_above_hull_meV_per_atom": 0, "magnetic_order": "none"}, "notes_on_the_results": {"notes": ["As the Fermi level rises through the gap, the defect's charge goes from +2 to +1, then 0. (+2/+1) lies 1.59 eV above the valence-band top and 1.88 eV below the conduction-band bottom. (+1/0) lies 3.23 eV above the valence-band top and 0.24 eV below the conduction-band bottom. No negative state was found to be stable in the gap.", "Counting from the valence-band top, the study from r²SCAN+rVV10's energies, in the same gap, has (+2/+1) at 1.69 eV; (+1/0) at 3.18 eV.", "At a charge of +2, with two unpaired electrons and 96% of the atoms' spin on one V, it has 4 S at 2.37 Å and 4 Na at 3.38 Å, where Na had 4 S at 2.80 Å and 4 Na at 3.30 Å. At a charge of +1, with three unpaired electrons and 97% of the atoms' spin on one V, it has 4 S at 2.52 Å and 4 Na at 3.36 Å, where Na had 4 S at 2.80 Å and 4 Na at 3.30 Å. At a charge of 0, with four unpaired electrons and 93% of the atoms' spin on one V, it has 4 S at 2.64 Å and 4 Na at 3.31 Å, where Na had 4 S at 2.80 Å and 4 Na at 3.30 Å.", "Where V has a partly filled d or f shell, its levels are less sure, since its structures and spins come from semilocal functionals, and a hybrid too can misplace such a shell. No run was made at a negative charge, since the search stops where PBEsol shows no level of the defect's own for more electrons, so such a state isn't ruled out.", "HSE06 often makes so wide a gap too narrow, by a few tenths of an eV or, in the widest, by over 2 eV, so levels may lie further from one edge or both than is given, and one just inside the true gap may be missed.", "The remaining notes are on the crystal's structure and ground state.", "Learned potentials relaxed some other structures of this formula and put them higher, and DFT didn't calculate them, so one may still be lower."]}, "run_times": {"this_property": ["Our DFT code, r²SCAN single point, 2 runs (6 atoms): 6 s (75 k-points) and 9 s (256 k-points) on 4 vCPUs (AMD EPYC).", "Our DFT code, r²SCAN single point with band energies, 3 runs (6 atoms, 75 k-points): from 4 s (bands at 5 k-points) to 10 s (bands at 63 k-points) on 4 vCPUs (AMD EPYC), summing to 22 s.", "Our DFT code, HSE06 single point (6 atoms, 32 k-points): 8 s on 16 vCPUs (Intel Xeon).", "Our DFT code, r²SCAN single point with band energies (6 atoms, 128 k-points, bands at 4 k-points): 5 s on 4 vCPUs (Intel Xeon).", "Our DFT code, r²SCAN DFPT Γ-point phonons, permittivity and Born charges with their ground state (6 atoms, 75 k-points, further k-points of its own for the field's response): 22 s on 4 vCPUs (Intel Xeon).", "pydefect, finite-size charge corrections, 27 runs: 2 to 4 s each on 4 vCPUs, summing to 65 s.", "Its runs, timed or not, include those on the perfect crystal, and the semilocal search for the defect's structures."]}}